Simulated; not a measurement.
{"formula": "Au4Al", "space_group": "P2_13", "property": "orbital make-up of the electronic states", "method": {"name": "r²SCAN, with Löwdin's projections of the states", "program": "our DFT code", "known_error": "In our tests on 61 crystals, our DFT code and VASP agreed within 0.05 eV on a centre and 1 point on a share nine times in ten, but another choice of orbitals often changes a share by 10 to 60% of itself, and typically moves a centre by 0.1 eV, or by 0.3 for an early metal's d and 0.7 for a metal's p."}, "notes": ["Our DFT code projects the states on free atoms' orbitals, made orthogonal by Löwdin's method, and our own script averages over energy, so counts and shares are approximate.", "A shell's centre is the mean energy of the middle 80% of its filled states, over all its element's atoms, and its marks are the means around their 10% and 90% points. Its count includes its share of the bonds, so a formally empty shell has one too.", "Energies are from the Fermi level, and states are counted down to −12 eV, or −17 for Al 3p. A shell may have gaps between its marks, so its centre is a mean and needn't be a level. Weight in a distant band can pull a mark far out, and the centre too.", "Densities of states are of both spins, and are converged to about 5%, except beside narrow peaks and in dips. Those at the Fermi level are averaged over about 0.1 eV, so beside a steep edge they take in its tail.", "These states are calculated without spin–orbit coupling, which would split Au 5d.", "The remaining notes are on the crystal's structure and ground state.", "The measured crystal that matches it was made under high pressure, and may be only metastable at normal pressure."], "caution": "Some of these results are doubtful; see the notes after them.", "structure": {"cell": {"a": 6.977}, "sites": [["Au", "4a", 0.0666, 0.0666, 0.0666], ["Au", "12b", 0.0346, 0.8628, 0.6984], ["Al", "4a", 0.6862, 0.6862, 0.6862]], "relaxed_in": "r²SCAN", "starting_structure": "a measured one from the Crystallography Open Database"}, "values": {"filled_shells": {"Au 5d": {"electrons_per_atom": 9.7, "centre_eV": -4.71, "lower_mark_eV": -6.7, "upper_mark_eV": -2.8}, "Al 3p": {"electrons_per_atom": 2.6, "centre_eV": -4.36, "lower_mark_eV": -7.8, "upper_mark_eV": -0.6}}, "states_at_the_fermi_level_per_eV_per_atom": 0.28, "mean_states_per_eV_per_atom_in_ranges_from_the_fermi_level": {"−1.5 to 0 eV": 0.33, "−0.3 to 0 eV": 0.25, "0 to 0.3 eV": 0.19, "0 to 1.5 eV": 0.2}, "shares_at_the_fermi_level_percent": {"Al 3p": 28, "Au 5d": 24, "the rest": 48}, "states_at_the_fermi_level_per_eV_per_atom_of_its_element": {"Au 5d": 0.082, "Al 3p": 0.39}}, "ground_state": {"method": "r²SCAN", "program": "our DFT code", "energy_above_hull_meV_per_atom": 0, "magnetic_order": "none"}, "notes_on_the_results": {"notes": ["Within 1.5 eV of the Fermi level the density of states, per eV and atom and averaged over about 0.1 eV, is highest (0.42) at −1.05 eV. It stays above half of that from −1.78 to +0.08 eV. Within 1.5 eV of the Fermi level it is lowest (0.15) at +0.35 eV.", "The rest of the states lies in shells that aren't named, such as most elements' outer s, or in no orbital, as between the atoms. At the Fermi level it is so large that the named shells are a poor description. Most metals' empty p shells aren't projected on, so their neighbours' counts and shares take in part of that weight."]}, "run_times": {"this_property": ["Our DFT code, r²SCAN single point with density of states (20 atoms, 5×5×5 k-mesh, 10×10×10 k-mesh for the density of states): 79 s on 16 vCPUs (AMD EPYC)."]}}